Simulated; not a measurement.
{"formula": "Ti6AlGe3", "space_group": "Cmcm", "property": "orbital make-up of the electronic states", "method": {"name": "r²SCAN, with Löwdin's projections of the states", "program": "our DFT code", "known_error": "In our tests on 61 crystals, our DFT code and VASP agreed within 0.05 eV on a centre and 1 point on a share nine times in ten, but another choice of orbitals often changes a share by 10 to 60% of itself, and typically moves a centre by 0.1 eV, or by 0.3 for an early metal's d and 0.7 for a metal's p."}, "notes": ["Our DFT code projects the states on free atoms' orbitals, made orthogonal by Löwdin's method, and our own script averages over energy, so counts and shares are approximate.", "A shell's centre is the mean energy of the middle 80% of its filled states, over all its element's atoms, and its marks are the means around their 10% and 90% points. Its count includes its share of the bonds, so a formally empty shell has one too.", "Energies are from the Fermi level, and states are counted down to −17 eV. A shell may have gaps between its marks, so its centre is a mean and needn't be a level. Weight in a distant band can pull a mark far out, and the centre too.", "Densities of states are of both spins, and are converged to about 5%, except beside narrow peaks and in dips. Those at the Fermi level are averaged over about 0.1 eV, so beside a steep edge they take in its tail.", "The rest of the states lies in shells that aren't named, such as most elements' outer s, or in no orbital, as between the atoms. Most metals' empty p shells aren't projected on, so their neighbours' counts and shares take in part of that weight."], "caution": "The crystal's structure or ground state is in some doubt; see the notes after the results.", "structure": {"cell": {"a": 9.752, "b": 9.626, "c": 6.912}, "sites": [["Ti", "8e", 0.1746, 0, 0], ["Ti", "8f", 0, 0.3327, 0.0032], ["Ti", "8g", 0.2485, 0.25, 0.25], ["Al", "4c", 0, 0.8692, 0.25], ["Ge", "4c", 0, 0.1277, 0.25], ["Ge", "8g", 0.1314, 0.5013, 0.25]], "relaxed_in": "r²SCAN", "starting_structure": "a calculated one from the Alexandria database"}, "values": {"filled_shells": {"Ti 3d": {"electrons_per_atom": 3.0, "centre_eV": -1.45, "lower_mark_eV": -4.3, "upper_mark_eV": -0.3}, "Al 3p": {"electrons_per_atom": 2.5, "centre_eV": -2.56, "lower_mark_eV": -7.0, "upper_mark_eV": -0.8}, "Ge 4s": {"electrons_per_atom": 1.3, "centre_eV": -9.25, "lower_mark_eV": -11.0, "upper_mark_eV": -5.6}, "Ge 4p": {"electrons_per_atom": 3.1, "centre_eV": -3.28, "lower_mark_eV": -5.9, "upper_mark_eV": -1.5}}, "states_at_the_fermi_level_per_eV_per_atom": 0.72, "mean_states_per_eV_per_atom_in_ranges_from_the_fermi_level": {"−1.5 to 0 eV": 0.89, "−0.3 to 0 eV": 0.53, "0 to 0.3 eV": 0.76, "0 to 1.5 eV": 0.7}, "shares_at_the_fermi_level_percent": {"Ti 3d": 88, "Ge 4p": 4, "Al 3p": 2, "the rest": 5}, "states_at_the_fermi_level_per_eV_per_atom_of_its_element": {"Ti 3d": 1.06, "Al 3p": 0.17, "Ge 4s": 0.007, "Ge 4p": 0.097}}, "ground_state": {"method": "r²SCAN", "program": "our DFT code", "energy_above_hull_meV_per_atom": 84, "magnetic_order": "antiferromagnetic"}, "notes_on_the_results": {"notes": ["Within 1.5 eV of the Fermi level the density of states, per eV and atom and averaged over about 0.1 eV, is highest (1.32) at −0.60 eV. It stays above half of that from −1.23 to −0.38 eV. Within 1.5 eV of the Fermi level it is lowest (0.39) at +0.85 eV.", "The remaining notes are on the crystal's structure and ground state.", "Only some starts reach its moments, and DFT often gives such a metal moments that the real one lacks, so this one's may not be real."]}, "run_times": {"this_property": ["Our DFT code, r²SCAN single point with density of states (20 atoms, 5×5×5 k-mesh, 10×10×10 k-mesh for the density of states, spin-polarised): 2.2 min on 16 vCPUs (AMD EPYC)."]}}